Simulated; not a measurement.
{"formula": "Ag2ZnGeS4", "space_group": "I-4", "property": "point defect", "of": {"defect": "V on Zn's site"}, "method": {"name": "r²SCAN supercell at one k-point, searched from several starting structures in PBEsol, corrected for its size, and set against HSE06's band edges", "program": "VASP 6.6.1, with our DFT code for the band edges and the permittivity, and pydefect 0.10.1 for the correction", "known_error": "Twenty-nine levels of Ti to Cu, nearly all in tetrahedral semiconductors, were 0.2 eV from measured ones on average, but both in gaps of over 3.5 eV were 0.8 too high; formation energies were 0.5 eV off for Schottky and Frenkel pairs, nearly all in halides, and a like calculation of neutral oxygen vacancies was 0.8 eV off."}, "notes": ["Charges from +3 to −3 were calculated, in a supercell of 48 atoms whose images lie 10.5 Å apart. There, at one mean-value k-point, away from Γ, VASP relaxed 38 defect structures with PBEsol, and then, with r²SCAN, the best at each charge that the defect held. A relaxation stops, often at its first step in the second functional, once it is predicted to gain under 4 meV more in the first or 8 meV in the second, and that gain is counted. One that runs out of steps may have up to 50 meV left. The size correction (after Kumagai and Oba) uses a static permittivity of 9.1 to 9.2 by axis.", "The remaining notes are on the crystal's structure and ground state.", "r²SCAN puts Cu's and Ag's filled d levels too high, so such a compound's gap is typically 0.6 to 1.1 eV too narrow, and can close."], "caution": "Some of these results are doubtful; see the notes after them.", "values": {"host_band_gap_eV": 2.16, "stable_charges": [2, 1, 0], "transition_levels": [{"charges": "+2/+1", "above_valence_band_eV": 0.12, "below_conduction_band_eV": 2.04}, {"charges": "+1/0", "above_valence_band_eV": 1.49, "below_conduction_band_eV": 0.66}], "formation_energy_with_fermi_level_at_valence_band_top_eV": {"+3": -0.06, "+2": -0.57, "+1": -0.45, "0": 1.04, "-1": 3.47, "-2": 6.04}, "formation_energy_with_fermi_level_in_mid_gap_eV": 0.63, "growth_for_these_energies": {"favours_the_defect": "most", "chemical_potentials_from_elements_at_0_K_eV": {"V": -2.24, "Zn": -1.48}, "in_equilibrium_with": ["elemental Ag", "solid Ag₂GeS₃ from our own calculations", "solid GeS₂ from the Materials Project", "solid V₃S₄ from the Materials Project"]}, "unpaired_electrons": {"+2": 1, "+1": 2, "0": 3}, "capture_of_a_carrier": {"charge_before": 0, "captures": "hole", "zero_phonon_line_eV": 1.49, "relaxation_energy_eV": 0.3, "mean_phonon_energy_meV": 29, "huang_rhys_factor": 10.1, "classical_barrier_to_nonradiative_capture_eV": 1.22, "emission_peak_if_radiative_eV": 1.2, "emission_width_at_300_K_eV": 0.31}}, "structure": {"cell": {"a": 5.743, "c": 10.414}, "sites": [["Ag", "2a", 0, 0, 0], ["Ag", "2c", 0, 0.5, 0.25], ["Zn", "2b", 0, 0, 0.5], ["Ge", "2d", 0, 0.5, 0.75], ["S", "8g", 0.2101, 0.2598, 0.6275]], "relaxed_in": "r²SCAN", "starting_structure": "a calculated one from the Materials Project"}, "ground_state": {"method": "r²SCAN", "program": "our DFT code", "energy_above_hull_meV_per_atom": 0, "magnetic_order": "none"}, "notes_on_the_results": {"notes": ["Aligned by the mean electrostatic potential, HSE06's valence-band top lies 0.48 eV below r²SCAN's, and its conduction-band bottom 0.22 eV above r²SCAN's, whose gap is 1.45 eV with the supercell's settings. Unless it is said below, a deep level stays put while those edges move, so its depth changes by that edge's shift.", "No negative state was found to be stable in the gap (though the crossing (0/−1) lies only 0.27 eV inside the conduction band).", "At a charge of +2, with one unpaired electron and 73% of the atoms' spin on one V, it has 4 S at 2.26 Å, where Zn had 4 S at 2.33 Å. At a charge of +1, with two unpaired electrons and 89% of the atoms' spin on one V, it has 4 S at 2.32 Å, where Zn had 4 S at 2.33 Å. At a charge of 0, with three unpaired electrons and 88% of the atoms' spin on one V, it has 4 S at 2.37 Å, where Zn had 4 S at 2.33 Å.", "At a charge of 0 the defect can capture a hole from the valence-band top, which frees 1.49 eV. The atoms then move, by 3.3 amu^½ Å in mass-weighted distance, and give 0.30 eV to phonons, so the emission peaks at 1.20 eV. Of that relaxation, 0.09 eV is the correction for the cell's size, mostly for the ions' polarisation beyond it. The motion and its forces are only those within the cell. By the forces that set off that motion, the phonons' mean energy is 29 meV, and so the Huang–Rhys factor is 10. That makes the band 0.22 eV wide at half its height in the cold, and 0.31 eV at 300 K. The two states' parabolas cross 1.2 eV up, which is the classical barrier to capture without light. Any error in HSE06's gap passes into these energies. Stiff modes rule the phonons' mean energy, so the Huang–Rhys factor is a lower bound. This isn't the light of a transition within V's own d or f shells, which wasn't calculated. In our tests in GaN, this method's emission peaks were 0.15 to 0.9 eV too low.", "Where V has a partly filled d or f shell, its levels are less sure, since r²SCAN misplaces such a shell. That near the valence-band top, and at so high a charge, (+2/+1) may not lie in the gap at all, given the error of the correction for the cell's size.", "With the Fermi level at the valence-band top, the formation energy is 8.73 eV at a charge of −3. By these runs that charge is never stable, and in a larger cell the defect may not keep it.", "With the Fermi level less than 0.45 eV above the valence-band top its energy is below zero, so it would form until it had pushed the Fermi level back.", "At a charge of +3, where it isn't stable, the last carriers may be the band's own, which only so small a cell holds near the defect. The size correction reaches 1.6 eV, so the energy at a charge of +3 is less sure. The level (+2/+1) lies inside r²SCAN's own valence band, and would leave the gap if it moved with that edge to HSE06's. Only the nearest neighbours are listed, so longer bonds may be left out."]}, "run_times": {"this_property": ["Our DFT code, r²SCAN single point (8 atoms, 4×4×4 k-mesh): 9 s on 4 vCPUs (Intel Xeon Platinum 8375C).", "Our DFT code, HSE06 single point with band energies (8 atoms, 5×5×5 k-mesh, bands at 2 k-points): 73 s on 16 vCPUs (AMD EPYC).", "Our DFT code, r²SCAN single point with band energies (8 atoms, 5×5×5 k-mesh, bands at 4 k-points): 8 s on 4 vCPUs (AMD EPYC).", "Our DFT code, r²SCAN DFPT Γ-point phonons, permittivity and Born charges with their ground state (8 atoms, 128 k-points, further k-points of its own for the field's response): 2.9 min on 4 vCPUs (Intel Xeon Platinum 8375C).", "pydefect, finite-size charge corrections, 46 runs: 1 to 4 s each on 4 vCPUs, summing to 1.9 min.", "Its runs, timed or not, include those on the perfect crystal, and any on an element, but not those behind its hull of competing phases."]}}